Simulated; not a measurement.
{"formula": "Cd2GeO4", "space_group": "Pnma", "property": "an insulator's gap by self-consistent GW, with excitons in the screening", "method": {"name": "QSGW with the vertex, starting from the crystal as relaxed in r²SCAN", "program": "VASP 6.6.1; our DFT code", "as_run": ["QSGW with the vertex, by VASP on top of our DFT code's G₀W₀, on the structure that r²SCAN relaxed in our DFT code, without spin–orbit coupling or phonons. Starting from HSE06, the levels and orbitals are iterated in both G and the screening, first plainly and then with the attraction between electrons and holes in the screening."], "by_quantity": ["band gap, least direct gap: QSGW with the vertex"], "in_general": "Quasiparticle self-consistent GW, with a vertex that adds the attraction between electrons and holes to its screening, and so removes most of plain QSGW's excess. A like method missed measured gaps by 0.3 eV on average over 101 crystals (Großmann and colleagues, 2025). Spin–orbit coupling and phonons, which both narrow gaps, are left out. Our DFT code calculates the first step and VASP the further cycles. Our own scripts extrapolate the first step in plane waves and k-points, add the cycles' change, corrected for their coarse mesh, and interpolate onto denser bands.", "caveats": ["The vertex's step is from 4 k-points, with 124 filled bands and 20 empty ones. The numerical error is about ±0.29 eV, its largest part from the vertex's bands and cycles."]}, "notes": ["QSGW with the vertex, by VASP on top of our DFT code's G₀W₀, on the structure that r²SCAN relaxed in our DFT code, without spin–orbit coupling or phonons. Starting from HSE06, the levels and orbitals are iterated in both G and the screening, first plainly and then with the attraction between electrons and holes in the screening.", "The attraction between electrons and holes makes the electrons screen more strongly, and that is what narrows the gap."], "values": {"band_gap_by_QSGW_with_the_vertex_in_eV": 4.44, "least_direct_gap_by_QSGW_with_the_vertex_in_eV": 4.44}, "structure": {"cell": {"a": 11.179, "b": 6.597, "c": 5.22}, "sites": [["Cd", "4a", 0, 0, 0], ["Cd", "4c", 0.2197, 0.25, 0.4883], ["Ge", "4c", 0.4017, 0.25, 0.933], ["O", "4c", 0.0471, 0.25, 0.7105], ["O", "4c", 0.4038, 0.25, 0.2668], ["O", "8d", 0.1652, 0.539, 0.2801]], "relaxed_in": "r²SCAN", "starting_structure": "a measured one from the Crystallography Open Database"}, "notes_on_the_results": {"notes": ["Band gap by QSGW with the vertex: 4.44 eV, direct, at Γ. Other k-points, in another valley or along a flat band, lie so near an edge in energy that whether the gap is direct is too close to tell. Taken at face value, the valence band is 0.01 eV lower at the zone-boundary point k = (0.5, 0, 0) than at Γ. Here k is in the reciprocal axes of the conventional cell.", "Between the two edge states HSE06 gives a gap of 2.81 eV, one step of GW from it gives 3.78, QSGW gives 4.71 and QSGW with the vertex gives 4.44."], "on_the_method": {"uncertainty_of_the_calculation": {"band gap": "0.29 eV"}}}, "run_times": {"this_calculation": ["Our DFT code, G₀W₀@HSE06 quasiparticle energies with their ground state (28 atoms, 8 k-points, 1,030 bands, 100 eV screening cutoff): 36 s on 16 vCPUs (AMD EPYC).", "Our DFT code, G₀W₀@HSE06 quasiparticle energies with their ground state (28 atoms, 18 k-points, 1,030 bands, 100 eV screening cutoff): 34 s on 60 vCPUs (AMD EPYC).", "Our DFT code, G₀W₀@r²SCAN quasiparticle energies with their ground state, 2 runs (28 atoms, 2 k-points): 33 s (1,030 bands, 100 eV screening cutoff) and 87 s (1,096 bands, 105 eV screening cutoff) on 4 vCPUs (Intel Xeon).", "Our DFT code, G₀W₀@r²SCAN quasiparticle energies with their ground state (28 atoms, 2 k-points, 2,009 bands, 165 eV screening cutoff): 45 s on 16 vCPUs (Intel Xeon).", "Our DFT code, G₀W₀@r²SCAN quasiparticle energies with their ground state (28 atoms, 2 k-points, 3,821 bands, 260 eV screening cutoff): 45 s on 60 vCPUs (AMD EPYC).", "Our DFT code, r²SCAN single point with band energies, 2 runs (28 atoms, 24 k-points): 12 s (bands at 7 k-points) and 27 s (bands at 2 k-points) on 4 vCPUs (AMD EPYC)."]}}